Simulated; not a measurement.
{"formula": "SrO2", "space_group": "I4/mmm", "property": "large polarons", "method": {"name": "r²SCAN, by Fröhlich's model and Feynman's solution of it, from the band masses, the Born charges and the vibrations at Γ", "program": "dft", "known_error": "In our tests on six simple semiconductors and halides, the electrons' coupling lay within 20% of the value that follows from measurements in five (listed by Devreese, arXiv:cond-mat/0004497) and was half of it in CuCl (whose measured phonon we took from memory), and holes, edges of d or f bands and compounds of Pb, Bi or Po weren't tested."}, "notes": ["Masses are in electron masses, at the polar phonons' energy from each band edge, and α is the Fröhlich coupling. The model leaves out short-range forces, which can trap a carrier whatever its α.", "Here k is in the reciprocal vectors of the cell that is given.", "The remaining notes are on the crystal's structure and ground state.", "A real form can lie above another if it is made at high pressure or temperature. DFT can also misrank two forms, as r²SCAN puts rutile above anatase, and hcp Co above bcc.", "The gap in r²SCAN is typically 20 to 30% too narrow, by our tests."], "values": {"electron_frohlich_coupling": 3.3, "electron_polaron_binding_meV": 163, "electron_polaron_mass_m_e": 1.3, "hole_frohlich_coupling": 7.05, "hole_polaron_binding_meV": null, "hole_polaron_mass_m_e": null, "mean_longitudinal_polar_phonon_meV": 47}, "structure": {"cell": {"a": 3.538, "c": 6.674}, "sites": [["Sr", "2a", 0, 0, 0], ["O", "4e", 0, 0, 0.3885]], "relaxed_in": "r²SCAN", "starting_structure": "a measured one from the Crystallography Open Database"}, "ground_state": {"method": "r²SCAN", "program": "dft", "energy_above_hull_meV_per_atom": 9, "magnetic_order": "none"}, "notes_on_the_results": {"notes": ["ε∞ is 3.10 and ε₀ is 12.3, and 1/ε∞ − 1/ε₀, as a mean over directions, is 0.241. The longitudinal polar modes that screen most lie at about 47 meV.", "Electrons, at the zone-boundary point k = (0, 0, 1): the conductivity mass is 0.60, and α uses ⟨√m⟩² = 0.65. Summed over the polar modes, α is 3.30, and with a mean phonon of 47 meV the length √(ħ/2mω) is 11.1 Å. The polaron is bound by 163 meV, and its mass is 1.3. With the band's anisotropy, the coupling is taken to add to the polaron's mass as α = 3.64 would in a round band. By direction and band, the masses run from about 0.45 to 1.7 or more, so one mass stands for them only roughly.", "Holes, at the zone-boundary point k = (0, 0, 1): the conductivity mass is 2.8, and α uses ⟨√m⟩² = 3.0, over 2 bands. Summed over the polar modes, α is 7.05, and with a mean phonon of 48 meV the length √(ħ/2mω) is 5.1 Å. The polaron is bound by 392 meV, and its mass is 160. With the band's anisotropy, the coupling is taken to add to the polaron's mass as α = 8.86 would in a round band. The bands' mixing, which is left out, would make the polaron heavier. By direction and band, the masses run from about 1.3 to 14 or more, so one mass stands for them only roughly. The polaron's binding and mass count as no value, since so strongly coupled a carrier may well trap itself and hop, which a large polaron's model doesn't describe.", "The remaining notes are on the crystal's structure and ground state.", "The crystal lies 9 meV per atom above another structure of this formula, one from OQMD in space group C2/c."]}, "run_times": {"this_property": ["r²SCAN DFPT Γ-point phonons, permittivity and Born charges with their ground state (3 atoms, 200 k-points): 13 s on 4 vCPUs (AMD EPYC).", "r²SCAN single point with band energies (3 atoms, 200 k-points, bands at 49 k-points): 2 s on 4 vCPUs (Intel Xeon).", "Together these used 60 vCPU-seconds."]}}